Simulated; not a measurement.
{"formula": "La2Pd8P", "space_group": "Amm2", "property": "plasma frequency and Fermi velocity", "method": {"name": "r²SCAN", "program": "The DFT code and BoltzTraP2 26.3.1", "known_error": "In our tests on 28 metals, its plasma frequencies missed the measured ones by 13% in the median and were mostly too high, most of all in the magnets Fe and FeSn, at 1.7 and 2.6 times the measured."}, "notes": ["BoltzTraP2 interpolated the bands from 1187 irreducible k-points. The sums over the Fermi surface are at 300 K, without spin–orbit coupling. The plasma frequency is Drude's, unscreened. All electrons are taken to have one mean free path λ, which isn't calculated. Correlations that make electrons heavier are left out."], "values": {"plasma_frequency_eV": 2.95, "rms_fermi_velocity_1e5_m_per_s": 4.02, "resistivity_times_mean_free_path_1e-16_ohm_m2": 24.3, "lowest_plasma_frequency_eV": 2.14, "highest_plasma_frequency_eV": 3.89, "resistivity_times_mean_free_path_along_best_axis_1e-16_ohm_m2": 14.2, "resistivity_times_mean_free_path_along_worst_axis_1e-16_ohm_m2": 41.8}, "structure": {"cell": {"a": 4.346, "b": 17.496, "c": 5.351}, "sites": [["La", "4d", 0, 0.1262, 0], ["Pd", "2a", 0, 0, 0.4762], ["Pd", "2b", 0.5, 0, 0.8486], ["Pd", "4d", 0, 0.2013, 0.4998], ["Pd", "4e", 0.5, 0.1113, 0.4887], ["Pd", "4e", 0.5, 0.2451, 0.7623], ["P", "2b", 0.5, 0, 0.272]], "relaxed_in": "r²SCAN", "starting_structure": "a calculated one, made by putting other elements into a structure from the Materials Project or the Crystallography Open Database and relaxing it with the learned potential PET-OMat"}, "ground_state": {"method": "r²SCAN", "program": "dft", "energy_above_hull_meV_per_atom": 0, "magnetic_order": "none"}, "notes_on_the_results": {"notes": ["The plasma frequency is 3.89 eV along a, 2.54 along c and 2.14 along b, with a root mean square of 2.95. On their own k-mesh, these sums have 0.38 states per eV and atom at the Fermi level.", "The resistivity times λ is 14.2 × 10⁻¹⁶ Ω m² along a, 33.8 along c and 41.8 along b, with a harmonic mean of 24.3."]}, "run_times": {"this_property": ["r²SCAN single point with band energies, 8 runs (11 atoms, 240 k-points): from 17 s (bands at 79 k-points) to 51 s (bands at 320 k-points) on 16 vCPUs (AMD EPYC), summing to 5.1 min.", "BoltzTraP2, band interpolation and Boltzmann transport, 4 runs (11 atoms, 7 bands): from 2 s (79 irreducible k-points) to 8 s (1,187 irreducible k-points) on 4 vCPUs (Intel Xeon), summing to 15 s.", "Together these used 83 vCPU-minutes."]}}